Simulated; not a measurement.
{"film": "amorphous In–Ga–Zn oxide (In:Ga:Zn = 4:1:1)", "defect": "an oxygen vacancy", "series": "Oxygen vacancies in amorphous In–Ga–Zn oxide (In:Ga:Zn = 4:1:1), from site to site", "method": "Plane-wave PAW DFT in our DFT code, at the one k-point (¼, ¼, ¼) and at the film's own fixed lattice. r²SCAN found the structures, with the middle of a smooth cutoff at 330 eV in the searches and then at 540 eV. HSE06, DD-PBE0 and HISS are single points at those structures, at 510 eV. DD-PBE0 has 1/ε∞ = 0.257 of exact exchange, by the film's calculated ε∞, and HISS is a double range-separated hybrid. An even number of electrons was relaxed without spin, and then tested for a lower magnetic state in r²SCAN, but in the hybrids only at saddles with a narrow gap. \"HSE06, relaxed\" is no single point, but has each structure converged again in HSE06. At each charge DFT relaxed starting structures about the site, and for a full shell that stayed there a learned potential proposed more. The lowest form at the site was taken, which needn't be the lowest in the cell. Where hops were searched, it then settled, step by step, into any lower minimum that it reaches with its electrons kept, either over less than 0.2 eV or, if that minimum is no hop away, by a way no higher than its lowest hop. Values are for the settled form unless they say otherwise. A vacancy lies at that O site of the perfect film which is left over when all O are matched to those by the least movement, so it can move while trapped electrons stay on some of the same metals. An ionised one often settles at another site, and its main level then includes that move. Annealing, which wasn't done, would let an ionised one find lower sites and the glass close up further about it, and so raise its levels. A formation energy has the Fermi level at the conduction edge, counts O from ½O₂ and H from ½H₂ at rest, and has Kumagai and Oba's correction for a charge's images. A level (q/q′) is the Fermi level at which those charges tie. Levels are counted from the same method's conduction edge in the perfect cell, with its atoms at rest, so a negative one is in the gap and a positive one in the band. That edge is at Γ, from a 2×2×2 mesh. Electrons that spread over more than a quarter of the atoms are the band's, and give no value. Atoms' shares and charges, lengths and harmonic wavenumbers are r²SCAN's. A free energy adds the ideal gas and three modes for each atom that comes or goes, and no other change in the film's vibrations or edges. To see whether the glass itself had relaxed, each full shell's form was undone, with any missing O put back in the best of up to 25 holes. A form one hop away wasn't, and may include such a gain. It's the end of one of the lowest few hops, and others may end lower. In, Ga and Zn count as bonded to O within 2.65, 2.35 and 2.5 Å, and to H within 2.45, 2.2 and 2.25. A bond to O is broken or made if it passes that by 0.15 Å on both sides. Coordinates are in Å from the O, the vacant site, the H or the middle of two H.", "film's_making": "The film is modelled by 7 cubic, periodic and stoichiometric cells of 174 atoms, with no surface and no hydrogen of their own. A learned potential cooled each from a melt, at 10 K/ps from 1,900 to 700 K, at no pressure. 1 more of this film's cells was dropped for beginning to crystallise. r²SCAN relaxed the cells to zero pressure, though a cube keeps a shear stress of about 1 GPa, and aged them: it put a vacancy (neutral, and +2) or a proton at each O, or a hydride beside each metal atom, relaxed, undid that and relaxed again, and kept any form that was over 0.04 eV lower with no O–O or metal–metal bond. A wider search can still find lower ones. A sputtered or ALD film isn't made so, and its structure may differ.", "known_errors": "At 34 sites r²SCAN's search was repeated with twice the effort and another seed. Of their 60 forms, 49 kept their energy within 0.05 eV. Seven came out lower, by up to 0.4 eV (about 30% of r²SCAN's gap), and four higher, by up to 0.75. Forms in five compositions were relaxed again in cells eight times as large, in r²SCAN at the lower cutoff and with no new search. Some bare vacancies then gave their electrons to the band, and fell by 0.4 to 1.5 eV (30% of r²SCAN's gap or more), so the small cell can hold forms that a film wouldn't. They were all three neutral ones whose filled level lay within 0.3 eV of the conduction edge, three of 13 from there to 0.7, and seven of nine at +1 within 0.6, but none of 13 deeper forms. With electrons kept at the defect, 39 levels moved by 0.05 eV (root mean square; 4% of that gap), and 81 formation energies by 0.06, but 20 others, in which more than five atoms move over 0.5 Å, by 0.18 (15%). At the same structures, 16 r²SCAN levels differed in VASP by 0.04 eV, and 40 formation energies by 0.07 (root mean squares; 3 and 5% of the gap). From each method's conduction edge, 29 levels lay on average 0.57 eV higher in r²SCAN than in the RPA with G₀W₀'s edge, and 0.40 higher in HSE06 (19 and 14% of G₀W₀'s gap). DD-PBE0's and HISS's differed from the RPA's by 2 and 5% of it (root mean squares), though their gaps are 17% wider. Where the ionised vacancy barely stays at its site, how far it settles depends on the search. ", "lab_check": "We found no measured thermodynamic level or formation energy of this defect in an amorphous film, so those and their trends with composition are unchecked. In crystalline ZnO, each method makes the vacancy deep, with no stable +1 charge, as is observed. Its filled level's depth there was 32% (1.0 eV) less than its absorption peak's energy in HSE06, which misses our bar of 0.8 eV, and 9 to 11% less in DD-PBE0 and HISS. With no bar set, 53 neutral vacancies' filled levels in amorphous InGaZnO₄ were compared with the mean optical depths of states in two sorts of transistor, which were put down to vacancies only by comparison with DFT. On average HSE06's were 17 and 31% too shallow, DD-PBE0's 36 and 13% too deep, and HISS's within 15%. HSE06's gap of amorphous InGaZnO₄ is 21% under measured ones, and DD-PBE0's and HISS's are 8 to 9% over.", "cell": {"atoms": "In48 Ga12 Zn12 O102", "side_Å": 13.16, "film's_density_g/cm³": 6.37}, "site": "cell 1, site 140 (InGa2), an O that was chosen at random, apart from its cell's others", "that_O_in_the_perfect_film": {"its_metals_(and_how_many_O_each_has)": "Ga at 1.85 Å (4 O), Ga at 1.87 Å (5 O), In at 2.13 Å (6 O)", "Bader_charge_e": -1.32, "electron's_potential_energy_over_the_mean_at_O_eV": -0.22, "atoms_within_3.5_Å_xyz": "O 0.00 0.00 0.00; Ga -0.61 -0.97 -1.46; Ga -0.42 1.77 0.40; In 1.91 -0.24 0.91; O 1.71 1.93 0.96; O -2.44 -0.74 -1.26; O 0.79 -0.51 2.70; O -0.41 -2.74 -1.04; O 0.07 2.78 -1.08; O 0.05 -0.27 -3.05; O -0.87 2.21 2.19; O -2.34 2.25 -0.12; O 2.43 -2.41 0.63; O -1.96 -2.43 1.57"}, "cell's_gap_eV": {"r²SCAN": 1.07, "HSE06": 2.11, "DD-PBE0": 2.86, "HISS": 2.98, "HSE06, relaxed": 2.19}, "calculated_static_permittivity_in_the_correction": 14.0, "charges": [{"charge": "+2", "starting_structures": "29, of which 3 went to another place or bonding", "has_settled_at_another_O_site": {"its_metals_(and_how_many_O_each_has)": "Ga at 1.85 Å (4 O), In at 2.15 Å (6 O), In at 2.20 Å (5 O), In at 2.54 Å (6 O)", "Bader_charge_e": -1.31, "electron's_potential_energy_over_the_mean_at_O_eV": -0.24}, "from_the_chosen_site_Å": 2.84, "film's_change": {"furthest_move": "O by 1.71 Å", "move_over_0.5_Å": "14 O, 3 Zn, 4 In and 1 Ga", "bonds_broken": "7 In–O, 1 Ga–O and 2 Zn–O", "bonds_made": "9 In–O, 2 Ga–O and 3 Zn–O"}, "atoms_within_3.5_Å_xyz": "Ga 1.53 -0.02 -0.59; O 1.06 0.77 1.10; O 0.09 0.83 -1.61; In -0.77 -0.17 1.96; O -1.68 -1.55 0.49; O -2.00 1.20 0.84; O 1.79 -1.73 0.06; In -0.86 2.28 -0.52; In -1.02 -2.16 -1.40; O -2.33 -0.64 -2.19; O 0.53 -1.77 2.74; O 0.78 -2.08 -2.45; O 2.65 0.67 -1.87; In -3.32 -0.11 -0.27; Ga 1.55 2.48 1.68", "formation_energy_eV": {"r²SCAN": 2.42, "HSE06": 2.77, "DD-PBE0": 3.46, "HISS": 4.06, "HSE06, relaxed": 2.88}, "of_which_the_images'_correction_in_r²SCAN_eV": 0.2, "a_lower_form_one_hop_away": {"hop": "the vacancy moves", "barrier_in_r²SCAN_eV": 1.04, "formation_energy_eV": {"r²SCAN": 2.25, "HSE06": 2.35, "DD-PBE0": 3.02, "HISS": 3.22, "HSE06, relaxed": 2.47}}, "formation_energy_at_the_chosen_site,_before_it_settles_eV": {"r²SCAN": 2.78, "HSE06": 2.94, "DD-PBE0": 3.61, "HISS": 4.02, "HSE06, relaxed": 3.04}}, {"charge": "+1", "starting_structures": "5, of which 5 gave electrons to the conduction band", "no_form": "r²SCAN found none here, and the hybrids weren't tried."}, {"charge": "0", "starting_structures": "26, of which 5 gave electrons to the conduction band", "trapped_electrons": {"of_the_highest_filled_level": "Ga with 3 O has 20% (and gains 0.62 e), In with 4 O has 17% (and gains 0.52 e)", "closest_of_those_metals": "Ga–In at 2.66 Å, against 3.54 in the perfect film"}, "film's_change": {"furthest_move": "O by 1.42 Å", "move_over_0.5_Å": "1 O and 2 Ga", "bonds_made": "1 Ga–O"}, "atoms_within_3.5_Å_xyz": "Ga -0.06 -0.81 -1.16; O -1.66 0.08 -0.40; In 1.82 -0.19 0.61; Ga -0.95 1.72 0.36; O 0.55 -0.39 2.38; O 1.82 1.91 0.94; O -0.12 2.64 -1.01; O -0.40 -2.66 -1.01; O 0.15 -0.29 -2.97; O -0.99 2.20 2.15; O -1.92 -2.46 1.57", "trapped_electrons'_Kohn–Sham_level_eV": {"r²SCAN": -0.43, "HSE06": -0.98, "DD-PBE0": -1.68, "HISS": -1.5, "HSE06, relaxed": -1.18}, "formation_energy_eV": {"r²SCAN": 3.86, "HSE06": 3.66, "DD-PBE0": 3.69, "HISS": 4.1, "HSE06, relaxed": 3.63}}], "level_(+2/0)_from_the_conduction_edge_eV": {"r²SCAN": 0.72, "HSE06": 0.44, "DD-PBE0": 0.12, "HISS": 0.02, "HSE06, relaxed": 0.37}, "that_level_with_the_lower_forms_one_hop_away_eV": {"r²SCAN": 0.81, "HSE06": 0.65, "DD-PBE0": 0.34, "HISS": 0.44, "HSE06, relaxed": 0.58}, "stable_charge_at_the_conduction_edge,_before_any_hop": {"r²SCAN": "+2", "HSE06": "+2", "DD-PBE0": "+2", "HISS": "+2", "HSE06, relaxed": "+2"}, "those_methods_agree_on_it": true, "levels_with_every_charge_at_the_chosen_site_eV": {"(+2/0)": {"r²SCAN": 0.54, "HSE06": 0.36, "DD-PBE0": 0.04, "HISS": 0.04, "HSE06, relaxed": 0.29}}, "note_on_the_runs": "A run of rough relaxations has up to four, with the time of all and the steps of the longest.", "run_times": ["rough r²SCAN relaxations of a search, in our DFT code, 34 runs (173 to 174 atoms): 38 to 695 s each on 8 vCPUs (AMD EPYC, Intel Xeon).", "relaxations with a learned potential, and not DFT, 2 runs (173 atoms): 3 to 5 s each on one shared H100.", "r²SCAN relaxation and single point, in our DFT code, 4 runs (173 to 174 atoms): 264 to 342 s each on 8 vCPUs (AMD EPYC).", "single points in HSE06, DD-PBE0, HISS, with the search for lower states, in our DFT code, 4 runs (173 to 174 atoms): 40 to 54 s each on one H200.", "HSE06 relaxation and single point, in our DFT code, 4 runs (173 to 174 atoms): 20 to 27 s each on one H200.", "rough r²SCAN relaxations of a search, in our DFT code, 2 runs (173 atoms): 375 to 712 s each on 4 vCPUs (AMD EPYC, Intel Xeon).", "the molecule O₂ in each method, in our DFT code (2 atoms): 58 s on one H200.", "r²SCAN force constants by finite differences, in our DFT code (174 atoms): 241 s on 8 vCPUs (AMD EPYC).", "r²SCAN relaxation and single point, in our DFT code (174 atoms): 14 s on one H200.", "single points in r²SCAN, HSE06, DD-PBE0, HISS, with the search for lower states, in our DFT code (174 atoms): 149 s on one H200.", "single points in HSE06, with the search for lower states, in our DFT code (174 atoms): 40 s on one H200."]}